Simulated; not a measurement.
{"formula": "Nb2MoO8", "space_group": "P1", "property": "spin–orbit splittings at the band edges", "method": {"name": "r²SCAN with spin–orbit coupling", "program": "dft", "known_error": "In our tests on 11 semiconductors with no atom heavier than tellurium, r²SCAN's split-off energies were typically 5% under the measured ones (in Carrier and Wei, arXiv:cond-mat/0403409), while its gaps are usually too narrow, and its spin splittings have had only one test against measurement (Sakano et al., arXiv:1205.3005)."}, "notes": ["The bands, and so the gap, were made self-consistent with spin–orbit coupling, with no atom moved.", "Coordinates of k are in the reciprocal axes of the conventional cell.", "The remaining notes are on the crystal's structure and ground state.", "The gap in r²SCAN is typically 20 to 30% too narrow, by our tests."], "structure": {"cell": {"a": 3.854, "b": 3.982, "c": 10.274, "alpha": 89.59, "beta": 79.19, "gamma": 89.85}, "sites": [["Nb", "1a", 0, 0, 0], ["Nb", "1a", 0.3686, 0.1323, 0.2626], ["Mo", "1a", 0.2764, 0.1533, 0.6317], ["O", "1a", 0.1059, 0.0658, 0.8136], ["O", "1a", 0.2379, 0.5829, 0.6316], ["O", "1a", 0.2877, 0.0743, 0.4493], ["O", "1a", 0.3682, 0.5785, 0.2604], ["O", "1a", 0.4761, 0.0607, 0.0486], ["O", "1a", 0.7226, 0.0939, 0.6315], ["O", "1a", 0.8936, 0.0721, 0.2135], ["O", "1a", 0.9983, 0.5542, 0.0013]], "relaxed_in": "r²SCAN", "starting_structure": "a calculated one from the Alexandria database"}, "values": {"r²SCAN_gap_without_the_coupling_eV": 2.33, "r²SCAN_gap_with_the_coupling_eV": 2.33, "valence_top_at": "zone-boundary point k = (0.5, 0.5, 0)", "conduction_bottom_at": "near k = (0.01, 0, −0.48)", "valence_spin_splitting_meV": 0, "valence_spin_splitting_coefficient_α_eV_Å": "under 0.05", "conduction_spin_splitting_meV": 1, "conduction_spin_splitting_coefficient_α_eV_Å": 0.06}, "ground_state": {"method": "r²SCAN", "program": "dft", "energy_above_hull_meV_per_atom": 14, "magnetic_order": "none"}, "notes_on_the_results": {"notes": ["Without the coupling, neither edge is a threefold level that lies clear of the other bands, so no split-off energy is given.", "Spins at the valence edge: the band's two branches lie within 1 meV of each other. Near the zone-boundary point k = (0.5, 0.5, 0) they have no splitting that is linear in k, or one with a coefficient under 0.05 eV Å.", "Spins at the conduction edge: the band's two branches lie 1.3 meV apart. The edge lies 0.012 Å⁻¹ from the zone-boundary point k = (0, 0, 0.5), where time reversal makes them meet, and under 1 meV lower than the band there. Near that point they part by 2αk, with a linear coefficient α of 0.06 eV Å roughly along [3 −1 0] and next to nothing across it. The spins mix Rashba's pattern with a radial one. Their component along any one axis makes up at most 82% of their squared length, with each direction of k weighted by its splitting squared."]}, "run_times": {"this_property": ["r²SCAN+SOC single point with band energies (11 atoms, 60 k-points, with a search for the band edges): 3.0 min on 16 vCPUs (AMD EPYC)."]}}